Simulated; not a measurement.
{"formula": "CaIrO3", "space_group": "Cmcm", "property": "shifts of the vibrations at Γ with pressure", "method": {"name": "harmonic modes at Γ, from force constants by displacements in r²SCAN, in cells with 2% less and more volume, with the shape and atoms relaxed, in the same magnetic order", "program": "The DFT code, with our own scripts for the modes and their slopes", "known_error": "In our only test on a metal, Sb, the slope was nearly twice the measured one, while in 14 insulators without moments, half of 62 measured slopes, all under 10 cm⁻¹ per GPa, were met within 0.4."}, "notes": ["A Grüneisen parameter is −d ln ν/d ln V, and a slope is that times the frequency over the bulk modulus, both at zero pressure and 0 K.", "In our tests, two codes' Grüneisen parameters differed by up to 0.15 for lines above 170 cm⁻¹, and mostly by up to 0.4 for those from 90 to 150, and none under 90 was compared. For a line near 90 cm⁻¹ that pressure softens fast, they were −5.9 and −4.4.", "The magnetic order lowers the symmetry, and so splits some lines. Their means are given.", "The k-points can move a metal's low modes far: in our tests a denser mesh raised one by half in one metal, and made a large imaginary one real in another.", "The values leave out spin–orbit coupling.", "The remaining notes are on the crystal's structure and ground state.", "Without a U, r²SCAN can turn an insulating oxide or halide with moments into a metal.", "The magnetic orders were compared without spin–orbit coupling, which is strong on Ir, and can change which is lowest.", "r²SCAN can give a metal moments that are too large, or that the real one lacks, and can choose the wrong order."], "caution": "Some of these results are doubtful; see the notes after them.", "structure": {"cell": {"a": 3.17, "b": 9.778, "c": 7.288}, "sites": [["Ca", "4c", 0, 0.2483, 0.25], ["Ir", "4a", 0, 0, 0], ["O", "4c", 0, 0.9217, 0.25], ["O", "8f", 0, 0.3745, 0.5506]], "relaxed_in": "r²SCAN", "starting_structure": "a measured one from the Crystallography Open Database"}, "values": {"highest_mode_slope_cm-1_per_GPa": 6.3, "highest_mode_gruneisen_parameter": 1.73, "least_gruneisen_parameter_of_modes_from_50_cm-1": 0.69, "modes": [{"frequency_cm-1": 90, "symmetry": "Au", "allowed_in": "neither Raman nor infrared", "gruneisen_parameter": 0.7, "slope_cm-1_per_GPa": 0.4, "kinetic_energy_and_motion": "Ir 89%"}, {"frequency_cm-1": 123, "symmetry": "B1u", "allowed_in": "infrared", "gruneisen_parameter": 0.8, "slope_cm-1_per_GPa": 0.6, "kinetic_energy_and_motion": "Ir 83%, O 15%"}, {"frequency_cm-1": 155, "symmetry": "B1g", "allowed_in": "Raman", "gruneisen_parameter": 2.3, "slope_cm-1_per_GPa": 2.0, "kinetic_energy_and_motion": "Ca 86%"}, {"frequency_cm-1": 174, "symmetry": "B3u", "allowed_in": "infrared", "gruneisen_parameter": 2.54, "slope_cm-1_per_GPa": 2.5, "kinetic_energy_and_motion": "Ca 78%, Ir 18%"}, {"frequency_cm-1": 178, "symmetry": "B1u", "allowed_in": "infrared", "gruneisen_parameter": 2.98, "slope_cm-1_per_GPa": 3.0, "kinetic_energy_and_motion": "Ca 81%, Ir 17%"}, {"frequency_cm-1": 191, "symmetry": "B2u", "allowed_in": "infrared", "gruneisen_parameter": 1.56, "slope_cm-1_per_GPa": 1.7, "kinetic_energy_and_motion": "Ir 89%"}, {"frequency_cm-1": 219, "symmetry": "B3g", "allowed_in": "Raman", "gruneisen_parameter": 2.39, "slope_cm-1_per_GPa": 3.0, "kinetic_energy_and_motion": "Ca 87%"}, {"frequency_cm-1": 222, "symmetry": "Ag", "allowed_in": "Raman", "gruneisen_parameter": 2.34, "slope_cm-1_per_GPa": 2.9, "kinetic_energy_and_motion": "Ca 92%"}, {"frequency_cm-1": 260, "symmetry": "B2u", "allowed_in": "infrared", "gruneisen_parameter": 2.24, "slope_cm-1_per_GPa": 3.3, "kinetic_energy_and_motion": "Ca 81%"}, {"frequency_cm-1": 294, "symmetry": "B3g", "allowed_in": "Raman", "gruneisen_parameter": 1.14, "slope_cm-1_per_GPa": 1.9, "kinetic_energy_and_motion": "O 87%"}, {"frequency_cm-1": 322, "symmetry": "Ag", "allowed_in": "Raman", "gruneisen_parameter": 1.13, "slope_cm-1_per_GPa": 2.1, "kinetic_energy_and_motion": "O 96%"}, {"frequency_cm-1": 325, "symmetry": "B1g", "allowed_in": "Raman", "gruneisen_parameter": 1.18, "slope_cm-1_per_GPa": 2.2, "kinetic_energy_and_motion": "O 87%"}, {"frequency_cm-1": 351, "symmetry": "B1u", "allowed_in": "infrared", "gruneisen_parameter": 0.84, "slope_cm-1_per_GPa": 1.7, "kinetic_energy_and_motion": "O 86%"}, {"frequency_cm-1": 389, "symmetry": "B3u", "allowed_in": "infrared", "gruneisen_parameter": 0.94, "slope_cm-1_per_GPa": 2.1, "kinetic_energy_and_motion": "O 90%"}, {"frequency_cm-1": 397, "symmetry": "B2u", "allowed_in": "infrared", "gruneisen_parameter": 0.69, "slope_cm-1_per_GPa": 1.5, "kinetic_energy_and_motion": "O 85%"}, {"frequency_cm-1": 462, "symmetry": "Ag", "allowed_in": "Raman", "gruneisen_parameter": 1.2, "slope_cm-1_per_GPa": 3.1, "kinetic_energy_and_motion": "O 97%"}, {"frequency_cm-1": 472, "symmetry": "B1u", "allowed_in": "infrared", "gruneisen_parameter": 1.23, "slope_cm-1_per_GPa": 3.3, "kinetic_energy_and_motion": "O 86%; stretches Ir–O"}, {"frequency_cm-1": 487, "symmetry": "B2g", "allowed_in": "Raman", "gruneisen_parameter": 2.02, "slope_cm-1_per_GPa": 5.5, "kinetic_energy_and_motion": "O 100%; stretches Ir–O"}, {"frequency_cm-1": 499, "symmetry": "B2u", "allowed_in": "infrared", "gruneisen_parameter": 0.94, "slope_cm-1_per_GPa": 2.7, "kinetic_energy_and_motion": "O 88%"}, {"frequency_cm-1": 509, "symmetry": "Au", "allowed_in": "neither Raman nor infrared", "gruneisen_parameter": 1.62, "slope_cm-1_per_GPa": 4.7, "kinetic_energy_and_motion": "O 89%; stretches Ir–O"}, {"frequency_cm-1": 521, "symmetry": "B1g", "allowed_in": "Raman", "gruneisen_parameter": 1.8, "slope_cm-1_per_GPa": 5.3, "kinetic_energy_and_motion": "O 99%; stretches Ir–O"}, {"frequency_cm-1": 523, "symmetry": "B3u", "allowed_in": "infrared", "gruneisen_parameter": 1.56, "slope_cm-1_per_GPa": 4.6, "kinetic_energy_and_motion": "O 89%; stretches Ir–O"}, {"frequency_cm-1": 524, "symmetry": "B3g", "allowed_in": "Raman", "gruneisen_parameter": 1.13, "slope_cm-1_per_GPa": 3.4, "kinetic_energy_and_motion": "O 100%; stretches Ir–O"}, {"frequency_cm-1": 543, "symmetry": "B2u", "allowed_in": "infrared", "gruneisen_parameter": 1.08, "slope_cm-1_per_GPa": 3.3, "kinetic_energy_and_motion": "O 95%"}, {"frequency_cm-1": 581, "symmetry": "Ag", "allowed_in": "Raman", "gruneisen_parameter": 0.93, "slope_cm-1_per_GPa": 3.0, "kinetic_energy_and_motion": "O 100%; stretches Ir–O"}, {"frequency_cm-1": 641, "symmetry": "B1u", "allowed_in": "infrared", "gruneisen_parameter": 1.72, "slope_cm-1_per_GPa": 6.2, "kinetic_energy_and_motion": "O 94%; stretches Ir–O"}, {"frequency_cm-1": 648, "symmetry": "B3g", "allowed_in": "Raman", "gruneisen_parameter": 1.73, "slope_cm-1_per_GPa": 6.3, "kinetic_energy_and_motion": "O 100%; stretches Ir–O"}], "bulk_modulus_GPa": 177, "percent_change_of_axes_for_1_percent_of_volume": {"a": 0.26, "b": 0.49, "c": 0.25}}, "measured": ["Measured: bulk modulus 181 GPa (single crystal, single-crystal compression to 8 GPa).", "Measured: bulk modulus 180.2 GPa (powder, in situ x-ray diffraction under pressure)."], "ground_state": {"method": "r²SCAN", "program": "dft", "energy_above_hull_meV_per_atom": 0, "magnetic_order": "antiferromagnetic", "kind_of_order_is_decided_in_this_method": false}, "notes_on_the_results": {"notes": ["If it's really a metal, free electrons largely hide the infrared lines.", "A separate calculation of its harmonic spectrum, by frozen waves, found no imaginary mode at its own wavevectors.", "The remaining notes are on the crystal's structure and ground state.", "Learned potentials relaxed some other structures of this formula and put them higher, and DFT didn't calculate them, so one may still be lower.", "The magnetic order is undecided, since the lowest states are too close to rank with confidence.", "Spin–orbit coupling takes the ground state's density of states at the Fermi level from 0.24 to 0.34 per eV per atom."]}, "run_times": {"this_property": ["r²SCAN relaxation in a fixed cell, 6 runs (20 atoms, 480 k-points, spin-polarised): from 52 s (3 steps) to 72 s (4 steps) on 16 vCPUs (AMD EPYC), summing to 6.2 min.", "r²SCAN finite-difference Γ-point phonons with their ground state, 3 runs (20 atoms, 480 k-points, spin-polarised): 70 to 73 min each on 16 vCPUs (AMD EPYC), summing to 3.6 h.", "Together these used 59 vCPU-hours."]}}